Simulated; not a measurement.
{"formula": "CoNi3Si4", "space_group": "Pm", "property": "relaxed structure and formation energy", "method": {"name": "r²SCAN", "program": "dft", "known_error": "On alloys and other crystals with few anions or none in our tests, it missed measured formation enthalpies by 0.05 eV per atom and volumes by 1.5% on average. Its competing phases and elements may have used one too. Put on one zero, their energies agreed within 0.13 meV per atom in nine of ten, but about one magnetic run in fifty ended in another state."}, "notes": ["A learned potential took the relaxation's first steps, and DFT finished it. No distortion of lower symmetry was looked for, except any that an order of spins or orbitals brings, so the crystal may be unstable against one.", "The hull is built from a list of measured and predicted phases of these elements, in the same method. Most of those were relaxed by a learned potential and then loosely by DFT, which in a few left the potential's cell as it was.", "In our tests the cohesive energies of 22 transition metals missed by 0.4 eV per atom on average, and a compound carries its elements' errors in proportion.", "The states at the Fermi level are averaged over about 0.1 eV.", "A label such as Ni1 counts that element's sites, in the structure's order.", "The formation energy is relative to ferromagnetic fcc Co (lower in r²SCAN than its usual form), ferromagnetic fcc Ni and diamond Si.", "Our list of phases has no other structure of this formula, so none was compared.", "The relaxed crystal is itself among the listed phases, one from the Materials Project.", "r²SCAN puts the magnetic metals Cr, Fe and Co too low in energy beside many of their compounds, so one that has been made can seem unstable, most of all where that element is among its competing phases. In our tests, the formation energies of CoSb, Co₂P, Zr₂Co, HfCo₂, FeGe, FeSi and Cr₃Si lay about 0.1 to 0.2 eV per atom above measured ones, but those of Pt's alloys with Cr or Fe (CrPt₃, FePt, FePt₃ and Fe₃Pt) lay about as far below."], "structure": {"cell": {"a": 5.121, "b": 3.258, "c": 5.655, "beta": 90.17}, "sites": [["Co", "1a", 0, 0, 0], ["Ni", "1a", 0.4987, 0, 0.118], ["Ni", "1b", 0.013, 0.5, 0.6169], ["Ni", "1b", 0.5121, 0.5, 0.5003], ["Si", "1a", 0.3228, 0, 0.7329], ["Si", "1a", 0.8298, 0, 0.3821], ["Si", "1b", 0.1814, 0.5, 0.2266], ["Si", "1b", 0.6952, 0.5, 0.8909]], "relaxed_in": "r²SCAN", "before_relaxation": {"source": "a calculated one from the Materials Project", "space_group": "Pm", "cell": {"a": 5.117, "b": 3.258, "c": 5.662, "beta": 90.15}, "sites": [["Co", "1a", 0, 0, 0], ["Ni", "1a", 0.4987, 0, 0.1182], ["Ni", "1b", 0.014, 0.5, 0.6164], ["Ni", "1b", 0.513, 0.5, 0.5007], ["Si", "1a", 0.3232, 0, 0.7333], ["Si", "1a", 0.8302, 0, 0.3817], ["Si", "1b", 0.1819, 0.5, 0.2266], ["Si", "1b", 0.6959, 0.5, 0.8907]]}}, "values": {"formation_energy_eV_per_atom": -0.469, "energy_above_hull_meV_per_atom": 8, "cohesive_energy_eV_per_atom": 5.14, "band_gap_eV": 0.0, "states_at_fermi_level_per_eV_per_atom": 0.25, "unenhanced_sommerfeld_coefficient_mJ_per_K2_per_mol_of_atoms": 0.59, "density_g_per_cm3": 6.11, "volume_Å3_per_atom": 11.79, "magnetic_order": "none", "dimensions_of_bonding": 3, "is_polar": true, "nearest_neighbours_Å": {"Co–Si": 2.24, "Ni–Si": 2.25}, "neighbours": {"Co": "6 Si at 2.24 to 2.34 Å and 4 Ni (1 at 2.64, 1 at 2.65 and 2 at 2.71 Å)", "Ni1 and Ni2": "6 Si at 2.25 to 2.38 Å, 2 Co at 2.64 to 2.71 Å and 2 Ni at 2.64 to 2.71 Å", "Ni3": "6 Si (1 at 2.29, 2 at 2.31 and 3 at 2.40 Å) and 4 Ni (1 at 2.64, 1 at 2.65 and 2 at 2.71 Å)", "Si1 and Si2": "1 Co at 2.24 to 2.33 Å, 5 Ni at 2.26 to 2.40 Å and 2 Si at 2.58 to 2.66 Å", "Si3": "2 Co at 2.27 Å, 4 Ni (1 at 2.29, 1 at 2.37 and 2 at 2.38 Å) and 2 Si at 2.58 Å", "Si4": "4 Ni (1 at 2.25, 2 at 2.31 and 1 at 2.40 Å), 2 Co at 2.34 Å and 2 Si at 2.66 Å"}, "shortest_distances_of_other_pairs_Å": {"Co–Co": 3.26}, "lowest_mixture_of_other_formulas": [{"formula": "NiSi", "space_group": "Pnma", "share_of_atoms": 0.75, "formation_energy_eV_per_atom": -0.475, "structure_is_from": "the Materials Project"}, {"formula": "CoSi", "space_group": "P2_13", "share_of_atoms": 0.25, "formation_energy_eV_per_atom": -0.479, "structure_is_from": "the Materials Project"}], "energy_above_that_mixture_meV_per_atom": 8}, "notes_on_the_results": {"notes": ["No lower state came from starting with parallel or opposed spins."]}, "run_times": {"relaxation_and_ground_state": ["The learned potential PET-OMat, first guess at the structure, which DFT may not use (8 atoms): 15 s on 4 vCPUs (AMD EPYC).", "r²SCAN single point, 6 runs (8 atoms): from 11 s (90 k-points, spin-polarised) to 21 s (320 k-points, spin-polarised, light settings) on 4 vCPUs (AMD EPYC), summing to 94 s.", "r²SCAN single point, 5 runs: from 11 s (8 atoms, 924 k-points) to 23 s (16 atoms, 160 k-points, spin-polarised, light settings) on 16 vCPUs (AMD EPYC), summing to 84 s.", "r²SCAN relaxation (8 atoms, 400 k-points, 8 steps): 17 s on 16 vCPUs (AMD EPYC).", "r²SCAN single point with band energies (8 atoms, 450 k-points, bands at 572 k-points): 14 s on 16 vCPUs (AMD EPYC).", "Together these used 38 vCPU-minutes."]}}